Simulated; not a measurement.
{"series": "Dopants on 2.78% of the Zn sites of ZnO (1.2×10²¹ cm⁻³)", "what_changes": "the dopant", "about": "These values are gathered from the members' own records, and the series may have further members that aren't given here. A pair of members is compared in the methods that have both. The methods disagree on it if two put it in opposite orders, each by more than any stated margin, and it's otherwise too close to tell if one is within that margin. Signs are counted likewise. A percentage is null where the mean size is within the margin. Agreement between methods doesn't show that they're right.", "quantities": [{"quantity": "free electrons for each dopant, with holes negative", "methods_and_checks": ["Plane-wave PAW calculations in VASP 6.6.1 (our patched build) of ordered supercells with the undoped lattice, on r²SCAN's structures (with rVV10 in a layered host), with no spin–orbit coupling. Our own script unfolds their bands onto the host's."], "members": [{"member": "Be", "HSE06": 0.0, "r²SCAN": 0.0, "TASK": 0.0, "LAK": 0.0}, {"member": "B", "HSE06": 1.0, "r²SCAN": 1.0, "TASK": 1.0, "LAK": 1.0}, {"member": "Mg", "HSE06": 0.0, "r²SCAN": 0.0, "LAK": 0.0}, {"member": "Al", "HSE06": 1.0, "r²SCAN": 1.0, "TASK": 1.0, "LAK": 1.0}, {"member": "Si", "HSE06": 2.0, "r²SCAN": 2.0, "TASK": 2.0, "LAK": 2.0}, {"member": "P", "note": "It lowers its site's symmetry to the point group m. Another site or form lies close, and the other methods might prefer it.", "HSE06": 1.0, "r²SCAN": 1.0, "TASK": 1.0, "LAK": 1.0}, {"member": "Ca", "HSE06": 0.0, "r²SCAN": 0.0, "TASK": 0.0, "LAK": 0.0}, {"member": "Sc", "HSE06": 1.0, "r²SCAN": 1.0, "TASK": 1.0, "LAK": 1.0}, {"member": "Ti", "note": "In TASK its own states pin the Fermi level, so its carriers are a rough estimate, which is very sensitive to its bonds and the k-mesh.", "HSE06": 2.0, "r²SCAN": 2.0, "TASK": 1.68, "LAK": 2.0}, {"member": "V", "note": "In HSE06, r²SCAN, TASK and LAK it has a moment.", "HSE06": 1.0, "r²SCAN": 1.0, "TASK": 1.0, "LAK": 1.0}, {"member": "Cr", "note": "It lowers its site's symmetry to the point group m. Another site or form lies close, and the other methods might prefer it. In HSE06, r²SCAN, TASK and LAK it has a moment. In HSE06, r²SCAN, TASK and LAK its own states pin the Fermi level, so its carriers are a rough estimate, which is very sensitive to its bonds and the k-mesh. In LAK it mixes so much with the band that its mass is rough.", "HSE06": 0.46, "r²SCAN": 0.7, "TASK": 0.26, "LAK": 0.78}, {"member": "Mn", "note": "In HSE06, r²SCAN, TASK and LAK it has a moment. In HSE06 and TASK a band edge isn't well defined. In r²SCAN and LAK other states lie between the host's edges, so the cell's own gap is narrower.", "HSE06": 0.0, "r²SCAN": 0.0, "TASK": 0.0, "LAK": 0.0}, {"member": "Ga", "HSE06": 1.0, "r²SCAN": 1.0, "TASK": 1.0, "LAK": 1.0}, {"member": "Ge", "note": "Another site or form lies close, and the other methods might prefer it. In HSE06, r²SCAN, TASK and LAK its effect on the Fermi level is uncertain.", "HSE06": 2.0, "r²SCAN": 2.0, "TASK": 2.0, "LAK": 2.0}, {"member": "As", "note": "It lowers its site's symmetry to the point group m. Another site or form lies close, and the other methods might prefer it.", "HSE06": 1.0, "r²SCAN": 1.0, "TASK": 1.0, "LAK": 1.0}, {"member": "Sr", "HSE06": 0.0, "r²SCAN": 0.0, "TASK": 0.0, "LAK": 0.0}, {"member": "Y", "HSE06": 1.0, "r²SCAN": 1.0, "TASK": 1.0, "LAK": 1.0}, {"member": "Zr", "HSE06": 2.0, "r²SCAN": 2.0, "TASK": 2.0, "LAK": 2.0}, {"member": "Nb", "note": "It lowers its site's symmetry to the point group m. Another site or form lies close, and the other methods might prefer it. In HSE06, r²SCAN, TASK and LAK it has a moment. In r²SCAN its own states pin the Fermi level, so its carriers are a rough estimate, which is very sensitive to its bonds and the k-mesh. In r²SCAN and TASK it mixes so much with the band that its mass is rough.", "HSE06": 1.0, "r²SCAN": 1.3, "TASK": 1.0, "LAK": 1.0}, {"member": "Mo", "note": "In HSE06, r²SCAN, TASK and LAK it has a moment. In TASK its own states pin the Fermi level, so its carriers are a rough estimate, which is very sensitive to its bonds and the k-mesh. In HSE06, r²SCAN, TASK and LAK its effect on the Fermi level is uncertain. In TASK it mixes so much with the band that its mass is rough.", "HSE06": 2.0, "r²SCAN": 2.0, "TASK": 1.71, "LAK": 2.0}, {"member": "Cd", "HSE06": 0.0, "r²SCAN": 0.0, "TASK": 0.0, "LAK": 0.0}, {"member": "In", "HSE06": 1.0, "r²SCAN": 1.0, "TASK": 1.0, "LAK": 1.0}, {"member": "Sn", "note": "In HSE06, r²SCAN, TASK and LAK a band edge isn't well defined.", "HSE06": 0.0, "r²SCAN": 0.0, "TASK": 0.0, "LAK": 0.0}, {"member": "Sb", "note": "Another site or form lies close, and the other methods might prefer it.", "HSE06": 1.0, "r²SCAN": 1.0, "TASK": 1.0, "LAK": 1.0}, {"member": "La", "HSE06": 1.0, "r²SCAN": 1.0, "TASK": 1.0, "LAK": 1.0}, {"member": "Ce", "note": "It lowers its site's symmetry to the point group m. Another site or form lies close, and the other methods might prefer it. In HSE06, r²SCAN, TASK and LAK it has a moment.", "HSE06": 1.0, "r²SCAN": 1.0, "TASK": 1.0, "LAK": 1.0}, {"member": "Lu", "HSE06": 1.0, "r²SCAN": 1.0, "TASK": 1.0, "LAK": 1.0}, {"member": "Hf", "HSE06": 2.0, "r²SCAN": 2.0, "TASK": 2.0, "LAK": 2.0}, {"member": "Ta", "note": "In HSE06, r²SCAN, TASK and LAK its carriers are neither clearly free nor clearly bound. In HSE06, r²SCAN, TASK and LAK a band edge isn't well defined."}, {"member": "Re", "note": "It lowers its site's symmetry to the point group 1. Another site or form lies close, and the other methods might prefer it. In HSE06, r²SCAN, TASK and LAK it has a moment. In HSE06, r²SCAN, TASK and LAK a band edge isn't well defined.", "HSE06": 0.0, "r²SCAN": 0.0, "TASK": 0.0, "LAK": 0.0}, {"member": "Tl", "note": "In HSE06, TASK and LAK it has a moment. In HSE06, r²SCAN, TASK and LAK its carriers are neither clearly free nor clearly bound. In HSE06, r²SCAN, TASK and LAK a band edge isn't well defined."}, {"member": "Pb", "note": "In HSE06, r²SCAN, TASK and LAK a band edge isn't well defined.", "HSE06": 0.0, "r²SCAN": 0.0, "TASK": 0.0, "LAK": 0.0}, {"member": "Bi", "HSE06": 1.0, "r²SCAN": 1.0, "TASK": 1.0, "LAK": 1.0}], "agreement": {"margin": 0.15, "all methods": {"on_each_member's_sign": {"agree": 22, "disagree": 0, "too_close_to_tell": 9}, "on_each_pair's_order": {"agree": 309, "disagree": 0, "too_close_to_tell": 156}}, "r²SCAN against HSE06": {"on_each_member's_sign": {"agree": 22, "disagree": 0, "too_close_to_tell": 9}, "on_each_pair's_order": {"agree": 309, "disagree": 0, "too_close_to_tell": 156}, "mean_difference": 0.0174, "mean_absolute_difference_as_percent_of_the_mean_size": 2.0, "mean_absolute_difference_in_changes_between_members_as_percent_of_their_mean_size": 4.4}, "LAK against HSE06": {"on_each_member's_sign": {"agree": 22, "disagree": 0, "too_close_to_tell": 9}, "on_each_pair's_order": {"agree": 309, "disagree": 0, "too_close_to_tell": 156}, "mean_difference": 0.0103, "mean_absolute_difference_as_percent_of_the_mean_size": 1.2, "mean_absolute_difference_in_changes_between_members_as_percent_of_their_mean_size": 2.7}, "TASK against HSE06": {"on_each_member's_sign": {"agree": 22, "disagree": 0, "too_close_to_tell": 8}, "on_each_pair's_order": {"agree": 287, "disagree": 0, "too_close_to_tell": 148}, "mean_difference": -0.027, "mean_absolute_difference_as_percent_of_the_mean_size": 2.9, "mean_absolute_difference_in_changes_between_members_as_percent_of_their_mean_size": 6.8}}}, {"quantity": "the gap between the cell's own filled and empty bands, at the undoped lattice, in eV", "methods_and_checks": ["Plane-wave PAW calculations in VASP 6.6.1 (our patched build) of ordered supercells with the undoped lattice, on r²SCAN's structures (with rVV10 in a layered host), with no spin–orbit coupling. Our own script unfolds their bands onto the host's. It's over the k-points that were run, and counts the dopant's own bands. It's negative where they overlap, and isn't given where the carriers are clearly free or a band is partly filled."], "members": [{"member": "Be", "HSE06": 2.558, "r²SCAN": 1.289, "TASK": 2.128, "LAK": 1.516}, {"member": "Mg", "HSE06": 2.575, "r²SCAN": 1.298, "LAK": 1.527}, {"member": "P", "note": "It lowers its site's symmetry to the point group m. Another site or form lies close, and the other methods might prefer it."}, {"member": "Ca", "HSE06": 2.6, "r²SCAN": 1.32, "TASK": 2.161, "LAK": 1.549}, {"member": "Ti", "note": "In TASK its own states pin the Fermi level, so its carriers are a rough estimate, which is very sensitive to its bonds and the k-mesh."}, {"member": "V", "note": "In HSE06, r²SCAN, TASK and LAK it has a moment."}, {"member": "Cr", "note": "It lowers its site's symmetry to the point group m. Another site or form lies close, and the other methods might prefer it. In HSE06, r²SCAN, TASK and LAK it has a moment. In HSE06, r²SCAN, TASK and LAK its own states pin the Fermi level, so its carriers are a rough estimate, which is very sensitive to its bonds and the k-mesh. In LAK it mixes so much with the band that its mass is rough."}, {"member": "Mn", "note": "In HSE06, r²SCAN, TASK and LAK it has a moment. In HSE06 and TASK a band edge isn't well defined. In r²SCAN and LAK other states lie between the host's edges, so the cell's own gap is narrower.", "HSE06": 1.85, "r²SCAN": 0.339, "TASK": 1.376, "LAK": 0.588}, {"member": "Ge", "note": "Another site or form lies close, and the other methods might prefer it. In HSE06, r²SCAN, TASK and LAK its effect on the Fermi level is uncertain."}, {"member": "As", "note": "It lowers its site's symmetry to the point group m. Another site or form lies close, and the other methods might prefer it."}, {"member": "Sr", "HSE06": 2.587, "r²SCAN": 1.308, "TASK": 2.143, "LAK": 1.54}, {"member": "Nb", "note": "It lowers its site's symmetry to the point group m. Another site or form lies close, and the other methods might prefer it. In HSE06, r²SCAN, TASK and LAK it has a moment. In r²SCAN its own states pin the Fermi level, so its carriers are a rough estimate, which is very sensitive to its bonds and the k-mesh. In r²SCAN and TASK it mixes so much with the band that its mass is rough."}, {"member": "Mo", "note": "In HSE06, r²SCAN, TASK and LAK it has a moment. In TASK its own states pin the Fermi level, so its carriers are a rough estimate, which is very sensitive to its bonds and the k-mesh. In HSE06, r²SCAN, TASK and LAK its effect on the Fermi level is uncertain. In TASK it mixes so much with the band that its mass is rough."}, {"member": "Cd", "HSE06": 2.456, "r²SCAN": 1.183, "TASK": 2.008, "LAK": 1.415}, {"member": "Sn", "note": "In HSE06, r²SCAN, TASK and LAK a band edge isn't well defined.", "HSE06": 1.144, "r²SCAN": 0.647, "TASK": 0.994, "LAK": 0.708}, {"member": "Sb", "note": "Another site or form lies close, and the other methods might prefer it."}, {"member": "Ce", "note": "It lowers its site's symmetry to the point group m. Another site or form lies close, and the other methods might prefer it. In HSE06, r²SCAN, TASK and LAK it has a moment."}, {"member": "Ta", "note": "In HSE06, r²SCAN, TASK and LAK its carriers are neither clearly free nor clearly bound. In HSE06, r²SCAN, TASK and LAK a band edge isn't well defined."}, {"member": "Re", "note": "It lowers its site's symmetry to the point group 1. Another site or form lies close, and the other methods might prefer it. In HSE06, r²SCAN, TASK and LAK it has a moment. In HSE06, r²SCAN, TASK and LAK a band edge isn't well defined.", "HSE06": 0.934, "r²SCAN": 0.458, "TASK": 0.843, "LAK": 0.511}, {"member": "Tl", "note": "In HSE06, TASK and LAK it has a moment. In HSE06, r²SCAN, TASK and LAK its carriers are neither clearly free nor clearly bound. In HSE06, r²SCAN, TASK and LAK a band edge isn't well defined.", "HSE06": 0.009, "TASK": -0.106}, {"member": "Pb", "note": "In HSE06, r²SCAN, TASK and LAK a band edge isn't well defined.", "HSE06": 1.938, "r²SCAN": 1.171, "TASK": 1.853, "LAK": 1.35}], "agreement": {"margin": 0.01, "all methods": {"on_each_member's_sign": {"agree": 9, "disagree": 0, "too_close_to_tell": 1}, "on_each_pair's_order": {"agree": 39, "disagree": 2, "too_close_to_tell": 3}}, "r²SCAN against HSE06": {"on_each_member's_sign": {"agree": 9, "disagree": 0}, "on_each_pair's_order": {"agree": 32, "disagree": 2, "too_close_to_tell": 2}, "mean_difference": -1.07, "mean_absolute_difference_as_percent_of_the_mean_size": 51.7, "mean_absolute_difference_in_changes_between_members_as_percent_of_their_mean_size": 57.6}, "TASK against HSE06": {"on_each_member's_sign": {"agree": 8, "disagree": 0, "too_close_to_tell": 1}, "on_each_pair's_order": {"agree": 36, "disagree": 0}, "mean_difference": -0.297, "mean_absolute_difference_as_percent_of_the_mean_size": 16.6, "mean_absolute_difference_in_changes_between_members_as_percent_of_their_mean_size": 19.1}, "LAK against HSE06": {"on_each_member's_sign": {"agree": 9, "disagree": 0}, "on_each_pair's_order": {"agree": 34, "disagree": 1, "too_close_to_tell": 1}, "mean_difference": -0.882, "mean_absolute_difference_as_percent_of_the_mean_size": 42.6, "mean_absolute_difference_in_changes_between_members_as_percent_of_their_mean_size": 46.9}}}, {"quantity": "the change in the gap between the host's band edges, at the undoped lattice, in eV", "methods_and_checks": ["Plane-wave PAW calculations in VASP 6.6.1 (our patched build) of ordered supercells with the undoped lattice, on r²SCAN's structures (with rVV10 in a layered host), with no spin–orbit coupling. Our own script unfolds their bands onto the host's. None of these functionals has the carriers' dynamical screening, which narrows a real doped crystal's gap, and only the hybrid has part of their exchange. The gap's narrowing by carriers missed our check: for Si in β-Ga₂O₃ and Zn in GaAs, HSE06 gave only about 12% of that inferred from measurements, and the meta-GGAs about 5%. For 11 isovalent dopants in tetrahedral hosts and In₂O₃, HSE06's change of gap, with the lattice free, always had the measured sign, and a median error of 0.02 eV, or 18% (15 to 34% in the meta-GGAs). It missed our check on the differences between one host's dopants. The array's shape matters. For 147 dopants in two shapes of cell, scaled to one concentration, r²SCAN's change of gap differed by a median of 0.012 eV (28% of it), and for one in ten by over 0.04 eV, or more than its own size. The edges are the host's own, at Γ and at Γ, and each is the mean of any states that the dopant splits, at one k-point of the cell. Its own states, a split-off one or another valley may lie further into the gap."], "members": [{"member": "Be", "HSE06": 0.043, "r²SCAN": 0.057, "TASK": 0.059, "LAK": 0.052}, {"member": "B", "HSE06": -0.168, "r²SCAN": -0.049, "TASK": -0.094, "LAK": -0.05}, {"member": "Mg", "HSE06": 0.062, "r²SCAN": 0.065, "LAK": 0.063}, {"member": "Al", "HSE06": -0.127, "r²SCAN": -0.013, "TASK": -0.046, "LAK": -0.006}, {"member": "Si", "HSE06": -0.295, "r²SCAN": -0.106, "TASK": -0.182, "LAK": -0.096}, {"member": "P", "note": "It lowers its site's symmetry to the point group m. Another site or form lies close, and the other methods might prefer it.", "HSE06": 0.098, "r²SCAN": 0.29, "TASK": 0.154, "LAK": 0.247}, {"member": "Ca", "HSE06": 0.086, "r²SCAN": 0.087, "TASK": 0.092, "LAK": 0.085}, {"member": "Sc", "HSE06": -0.071, "r²SCAN": 0.043, "TASK": 0.007, "LAK": 0.051}, {"member": "Ti", "note": "In TASK its own states pin the Fermi level, so its carriers are a rough estimate, which is very sensitive to its bonds and the k-mesh.", "HSE06": -0.206, "r²SCAN": -0.021, "TASK": -0.059, "LAK": -0.007}, {"member": "V", "note": "In HSE06, r²SCAN, TASK and LAK it has a moment.", "HSE06": -0.075, "r²SCAN": 0.037, "TASK": 0.005, "LAK": 0.044}, {"member": "Cr", "note": "It lowers its site's symmetry to the point group m. Another site or form lies close, and the other methods might prefer it. In HSE06, r²SCAN, TASK and LAK it has a moment. In HSE06, r²SCAN, TASK and LAK its own states pin the Fermi level, so its carriers are a rough estimate, which is very sensitive to its bonds and the k-mesh. In LAK it mixes so much with the band that its mass is rough.", "HSE06": 0.005, "r²SCAN": 0.055, "TASK": 0.074, "LAK": 0.076}, {"member": "Mn", "note": "In HSE06, r²SCAN, TASK and LAK it has a moment. In HSE06 and TASK a band edge isn't well defined. In r²SCAN and LAK other states lie between the host's edges, so the cell's own gap is narrower.", "r²SCAN": 0.086, "LAK": 0.087}, {"member": "Ga", "HSE06": -0.174, "r²SCAN": -0.065, "TASK": -0.108, "LAK": -0.057}, {"member": "Ge", "note": "Another site or form lies close, and the other methods might prefer it. In HSE06, r²SCAN, TASK and LAK its effect on the Fermi level is uncertain.", "HSE06": -0.363, "r²SCAN": -0.189, "TASK": -0.266, "LAK": -0.178}, {"member": "As", "note": "It lowers its site's symmetry to the point group m. Another site or form lies close, and the other methods might prefer it.", "HSE06": 0.118, "r²SCAN": 0.277, "TASK": 0.16, "LAK": 0.261}, {"member": "Sr", "HSE06": 0.073, "r²SCAN": 0.075, "TASK": 0.075, "LAK": 0.076}, {"member": "Y", "HSE06": -0.079, "r²SCAN": 0.035, "TASK": -0.004, "LAK": 0.047}, {"member": "Zr", "HSE06": -0.23, "r²SCAN": -0.039, "TASK": -0.119, "LAK": -0.022}, {"member": "Nb", "note": "It lowers its site's symmetry to the point group m. Another site or form lies close, and the other methods might prefer it. In HSE06, r²SCAN, TASK and LAK it has a moment. In r²SCAN its own states pin the Fermi level, so its carriers are a rough estimate, which is very sensitive to its bonds and the k-mesh. In r²SCAN and TASK it mixes so much with the band that its mass is rough.", "HSE06": -0.074, "r²SCAN": 0.003, "TASK": -0.013, "LAK": 0.034}, {"member": "Mo", "note": "In HSE06, r²SCAN, TASK and LAK it has a moment. In TASK its own states pin the Fermi level, so its carriers are a rough estimate, which is very sensitive to its bonds and the k-mesh. In HSE06, r²SCAN, TASK and LAK its effect on the Fermi level is uncertain. In TASK it mixes so much with the band that its mass is rough.", "HSE06": -0.226, "r²SCAN": -0.049, "TASK": -0.09, "LAK": -0.027}, {"member": "Cd", "HSE06": -0.058, "r²SCAN": -0.05, "TASK": -0.06, "LAK": -0.049}, {"member": "In", "HSE06": -0.242, "r²SCAN": -0.131, "TASK": -0.189, "LAK": -0.123}, {"member": "Sn", "note": "In HSE06, r²SCAN, TASK and LAK a band edge isn't well defined."}, {"member": "Sb", "note": "Another site or form lies close, and the other methods might prefer it.", "HSE06": 0.259, "r²SCAN": 0.419, "TASK": 0.266, "LAK": 0.39}, {"member": "La", "HSE06": -0.061, "r²SCAN": 0.057, "TASK": 0.01, "LAK": 0.071}, {"member": "Ce", "note": "It lowers its site's symmetry to the point group m. Another site or form lies close, and the other methods might prefer it. In HSE06, r²SCAN, TASK and LAK it has a moment.", "HSE06": -0.007, "r²SCAN": 0.046, "TASK": 0.0, "LAK": 0.066}, {"member": "Lu", "HSE06": -0.092, "r²SCAN": 0.021, "TASK": -0.017, "LAK": 0.031}, {"member": "Hf", "HSE06": -0.249, "r²SCAN": -0.061, "TASK": -0.141, "LAK": -0.046}, {"member": "Ta", "note": "In HSE06, r²SCAN, TASK and LAK its carriers are neither clearly free nor clearly bound. In HSE06, r²SCAN, TASK and LAK a band edge isn't well defined."}, {"member": "Re", "note": "It lowers its site's symmetry to the point group 1. Another site or form lies close, and the other methods might prefer it. In HSE06, r²SCAN, TASK and LAK it has a moment. In HSE06, r²SCAN, TASK and LAK a band edge isn't well defined."}, {"member": "Tl", "note": "In HSE06, TASK and LAK it has a moment. In HSE06, r²SCAN, TASK and LAK its carriers are neither clearly free nor clearly bound. In HSE06, r²SCAN, TASK and LAK a band edge isn't well defined."}, {"member": "Pb", "note": "In HSE06, r²SCAN, TASK and LAK a band edge isn't well defined."}, {"member": "Bi", "HSE06": 0.235, "r²SCAN": 0.36, "TASK": 0.238, "LAK": 0.345}], "agreement": {"margin": 0.01, "all methods": {"on_each_member's_sign": {"agree": 18, "disagree": 6, "too_close_to_tell": 4}, "on_each_pair's_order": {"agree": 319, "disagree": 24, "too_close_to_tell": 35}}, "LAK against r²SCAN": {"on_each_member's_sign": {"agree": 25, "disagree": 0, "too_close_to_tell": 3}, "on_each_pair's_order": {"agree": 339, "disagree": 2, "too_close_to_tell": 37}, "mean_difference": 0.00446, "mean_absolute_difference_as_percent_of_the_mean_size": 12.6, "mean_absolute_difference_in_changes_between_members_as_percent_of_their_mean_size": 11.2}, "HSE06 against r²SCAN": {"on_each_member's_sign": {"agree": 19, "disagree": 5, "too_close_to_tell": 3}, "on_each_pair's_order": {"agree": 308, "disagree": 16, "too_close_to_tell": 27}, "mean_difference": -0.11, "mean_absolute_difference_as_percent_of_the_mean_size": 110.1, "mean_absolute_difference_in_changes_between_members_as_percent_of_their_mean_size": 48.6}, "TASK against r²SCAN": {"on_each_member's_sign": {"agree": 19, "disagree": 1, "too_close_to_tell": 6}, "on_each_pair's_order": {"agree": 297, "disagree": 2, "too_close_to_tell": 26}, "mean_difference": -0.0514, "mean_absolute_difference_as_percent_of_the_mean_size": 52.7, "mean_absolute_difference_in_changes_between_members_as_percent_of_their_mean_size": 31.8}}}, {"quantity": "the change in the gap once the lattice is free, in eV", "methods_and_checks": ["Plane-wave PAW calculations in VASP 6.6.1 (our patched build) of ordered supercells with the undoped lattice, on r²SCAN's structures (with rVV10 in a layered host), with no spin–orbit coupling. Our own script unfolds their bands onto the host's. None of these functionals has the carriers' dynamical screening, which narrows a real doped crystal's gap, and only the hybrid has part of their exchange. The gap's narrowing by carriers missed our check: for Si in β-Ga₂O₃ and Zn in GaAs, HSE06 gave only about 12% of that inferred from measurements, and the meta-GGAs about 5%. For 11 isovalent dopants in tetrahedral hosts and In₂O₃, HSE06's change of gap, with the lattice free, always had the measured sign, and a median error of 0.02 eV, or 18% (15 to 34% in the meta-GGAs). It missed our check on the differences between one host's dopants. The array's shape matters. For 147 dopants in two shapes of cell, scaled to one concentration, r²SCAN's change of gap differed by a median of 0.012 eV (28% of it), and for one in ten by over 0.04 eV, or more than its own size. The edges are the host's own, at Γ and at Γ, and each is the mean of any states that the dopant splits, at one k-point of the cell. Its own states, a split-off one or another valley may lie further into the gap. To that is added the undoped host's change of gap, in r²SCAN, under the strain that would free the doped cell."], "members": [{"member": "Be", "HSE06": 0.064, "r²SCAN": 0.078, "TASK": 0.08, "LAK": 0.073}, {"member": "B", "HSE06": -0.148, "r²SCAN": -0.028, "TASK": -0.074, "LAK": -0.029}, {"member": "Mg", "HSE06": 0.063, "r²SCAN": 0.067, "LAK": 0.064}, {"member": "Al", "HSE06": -0.128, "r²SCAN": -0.014, "TASK": -0.047, "LAK": -0.007}, {"member": "Si", "HSE06": -0.304, "r²SCAN": -0.115, "TASK": -0.191, "LAK": -0.105}, {"member": "P", "note": "It lowers its site's symmetry to the point group m. Another site or form lies close, and the other methods might prefer it.", "HSE06": 0.092, "r²SCAN": 0.284, "TASK": 0.147, "LAK": 0.241}, {"member": "Ca", "HSE06": 0.074, "r²SCAN": 0.075, "TASK": 0.08, "LAK": 0.073}, {"member": "Sc", "HSE06": -0.084, "r²SCAN": 0.031, "TASK": -0.005, "LAK": 0.039}, {"member": "Ti", "note": "In TASK its own states pin the Fermi level, so its carriers are a rough estimate, which is very sensitive to its bonds and the k-mesh.", "HSE06": -0.224, "r²SCAN": -0.039, "TASK": -0.077, "LAK": -0.026}, {"member": "V", "note": "In HSE06, r²SCAN, TASK and LAK it has a moment.", "HSE06": -0.082, "r²SCAN": 0.029, "TASK": -0.003, "LAK": 0.036}, {"member": "Cr", "note": "It lowers its site's symmetry to the point group m. Another site or form lies close, and the other methods might prefer it. In HSE06, r²SCAN, TASK and LAK it has a moment. In HSE06, r²SCAN, TASK and LAK its own states pin the Fermi level, so its carriers are a rough estimate, which is very sensitive to its bonds and the k-mesh. In LAK it mixes so much with the band that its mass is rough.", "HSE06": 0.003, "r²SCAN": 0.054, "TASK": 0.072, "LAK": 0.074}, {"member": "Mn", "note": "In HSE06, r²SCAN, TASK and LAK it has a moment. In HSE06 and TASK a band edge isn't well defined. In r²SCAN and LAK other states lie between the host's edges, so the cell's own gap is narrower.", "r²SCAN": 0.081, "LAK": 0.082}, {"member": "Ga", "HSE06": -0.18, "r²SCAN": -0.071, "TASK": -0.114, "LAK": -0.063}, {"member": "Ge", "note": "Another site or form lies close, and the other methods might prefer it. In HSE06, r²SCAN, TASK and LAK its effect on the Fermi level is uncertain.", "HSE06": -0.378, "r²SCAN": -0.204, "TASK": -0.281, "LAK": -0.193}, {"member": "As", "note": "It lowers its site's symmetry to the point group m. Another site or form lies close, and the other methods might prefer it.", "HSE06": 0.106, "r²SCAN": 0.264, "TASK": 0.148, "LAK": 0.249}, {"member": "Sr", "HSE06": 0.052, "r²SCAN": 0.054, "TASK": 0.054, "LAK": 0.055}, {"member": "Y", "HSE06": -0.097, "r²SCAN": 0.017, "TASK": -0.022, "LAK": 0.029}, {"member": "Zr", "HSE06": -0.253, "r²SCAN": -0.062, "TASK": -0.141, "LAK": -0.045}, {"member": "Nb", "note": "It lowers its site's symmetry to the point group m. Another site or form lies close, and the other methods might prefer it. In HSE06, r²SCAN, TASK and LAK it has a moment. In r²SCAN its own states pin the Fermi level, so its carriers are a rough estimate, which is very sensitive to its bonds and the k-mesh. In r²SCAN and TASK it mixes so much with the band that its mass is rough.", "HSE06": -0.08, "r²SCAN": -0.003, "TASK": -0.019, "LAK": 0.028}, {"member": "Mo", "note": "In HSE06, r²SCAN, TASK and LAK it has a moment. In TASK its own states pin the Fermi level, so its carriers are a rough estimate, which is very sensitive to its bonds and the k-mesh. In HSE06, r²SCAN, TASK and LAK its effect on the Fermi level is uncertain. In TASK it mixes so much with the band that its mass is rough.", "HSE06": -0.236, "r²SCAN": -0.058, "TASK": -0.1, "LAK": -0.037}, {"member": "Cd", "HSE06": -0.07, "r²SCAN": -0.062, "TASK": -0.073, "LAK": -0.062}, {"member": "In", "HSE06": -0.26, "r²SCAN": -0.149, "TASK": -0.207, "LAK": -0.14}, {"member": "Sn", "note": "In HSE06, r²SCAN, TASK and LAK a band edge isn't well defined."}, {"member": "Sb", "note": "Another site or form lies close, and the other methods might prefer it.", "HSE06": 0.227, "r²SCAN": 0.387, "TASK": 0.234, "LAK": 0.358}, {"member": "La", "HSE06": -0.089, "r²SCAN": 0.029, "TASK": -0.018, "LAK": 0.043}, {"member": "Ce", "note": "It lowers its site's symmetry to the point group m. Another site or form lies close, and the other methods might prefer it. In HSE06, r²SCAN, TASK and LAK it has a moment.", "HSE06": -0.032, "r²SCAN": 0.02, "TASK": -0.026, "LAK": 0.04}, {"member": "Lu", "HSE06": -0.107, "r²SCAN": 0.006, "TASK": -0.031, "LAK": 0.016}, {"member": "Hf", "HSE06": -0.271, "r²SCAN": -0.083, "TASK": -0.162, "LAK": -0.068}, {"member": "Ta", "note": "In HSE06, r²SCAN, TASK and LAK its carriers are neither clearly free nor clearly bound. In HSE06, r²SCAN, TASK and LAK a band edge isn't well defined."}, {"member": "Re", "note": "It lowers its site's symmetry to the point group 1. Another site or form lies close, and the other methods might prefer it. In HSE06, r²SCAN, TASK and LAK it has a moment. In HSE06, r²SCAN, TASK and LAK a band edge isn't well defined."}, {"member": "Tl", "note": "In HSE06, TASK and LAK it has a moment. In HSE06, r²SCAN, TASK and LAK its carriers are neither clearly free nor clearly bound. In HSE06, r²SCAN, TASK and LAK a band edge isn't well defined."}, {"member": "Pb", "note": "In HSE06, r²SCAN, TASK and LAK a band edge isn't well defined."}, {"member": "Bi", "HSE06": 0.203, "r²SCAN": 0.329, "TASK": 0.206, "LAK": 0.314}], "agreement": {"margin": 0.01, "all methods": {"on_each_member's_sign": {"agree": 19, "disagree": 7, "too_close_to_tell": 2}, "on_each_pair's_order": {"agree": 325, "disagree": 20, "too_close_to_tell": 33}}, "LAK against r²SCAN": {"on_each_member's_sign": {"agree": 25, "disagree": 0, "too_close_to_tell": 3}, "on_each_pair's_order": {"agree": 345, "disagree": 0, "too_close_to_tell": 33}, "mean_difference": 0.00436, "mean_absolute_difference_as_percent_of_the_mean_size": 12.9, "mean_absolute_difference_in_changes_between_members_as_percent_of_their_mean_size": 11.2}, "HSE06 against r²SCAN": {"on_each_member's_sign": {"agree": 19, "disagree": 5, "too_close_to_tell": 3}, "on_each_pair's_order": {"agree": 313, "disagree": 15, "too_close_to_tell": 23}, "mean_difference": -0.11, "mean_absolute_difference_as_percent_of_the_mean_size": 113.9, "mean_absolute_difference_in_changes_between_members_as_percent_of_their_mean_size": 49.0}, "TASK against r²SCAN": {"on_each_member's_sign": {"agree": 19, "disagree": 3, "too_close_to_tell": 4}, "on_each_pair's_order": {"agree": 299, "disagree": 0, "too_close_to_tell": 26}, "mean_difference": -0.0515, "mean_absolute_difference_as_percent_of_the_mean_size": 54.6, "mean_absolute_difference_in_changes_between_members_as_percent_of_their_mean_size": 32.1}}}, {"quantity": "the lattice's mean linear strain over the dopants' density, in Å³", "methods_and_checks": [{"for": ["Be", "B", "Mg", "Al", "Si", "P", "Ca", "Sc", "Ti", "V", "Mn", "Ga", "Ge", "As", "Sr", "Y", "Zr", "Mo", "Cd", "In", "Sn", "Sb", "La", "Ce", "Lu", "Hf", "Ta", "Re", "Tl", "Pb", "Bi"], "about": "r²SCAN in VASP 6.6.1 (our patched build): the stress of an ordered supercell, relaxed at the undoped lattice, over the host's stiffness. Against measured lattices, for 17 dopants in Si, Ge, diamond, GaAs, GaSb and two oxides, the median error in the strain over the dopants' density was 0.25 Å³, or 9%, with every sign right, which passed our check. In those oxides, Nb's in SrTiO₃ was 1% too large, and Sn's in In₂O₃ 37% too small. It has no layered host."}, {"for": ["Cr", "Nb"], "about": "r²SCAN in VASP 6.6.1 (our patched build): the stress of an ordered supercell, relaxed at the undoped lattice, over the host's stiffness. Against measured lattices, for 17 dopants in Si, Ge, diamond, GaAs, GaSb and two oxides, the median error in the strain over the dopants' density was 0.25 Å³, or 9%, with every sign right, which passed our check. In those oxides, Nb's in SrTiO₃ was 1% too large, and Sn's in In₂O₃ 37% too small. It has no layered host. "}], "members": [{"member": "Be", "r²SCAN": -3.99}, {"member": "B", "r²SCAN": -4.13}, {"member": "Mg", "r²SCAN": -0.1}, {"member": "Al", "r²SCAN": -0.19}, {"member": "Si", "r²SCAN": 1.06}, {"member": "P", "note": "It lowers its site's symmetry to the point group m. Another site or form lies close, and the other methods might prefer it.", "r²SCAN": 1.65}, {"member": "Ca", "r²SCAN": 2.98}, {"member": "Sc", "r²SCAN": 2.57}, {"member": "Ti", "note": "In TASK its own states pin the Fermi level, so its carriers are a rough estimate, which is very sensitive to its bonds and the k-mesh.", "r²SCAN": 3.13}, {"member": "V", "note": "In HSE06, r²SCAN, TASK and LAK it has a moment.", "r²SCAN": 1.47}, {"member": "Cr", "note": "It lowers its site's symmetry to the point group m. Another site or form lies close, and the other methods might prefer it. In HSE06, r²SCAN, TASK and LAK it has a moment. In HSE06, r²SCAN, TASK and LAK its own states pin the Fermi level, so its carriers are a rough estimate, which is very sensitive to its bonds and the k-mesh. In LAK it mixes so much with the band that its mass is rough.", "r²SCAN": 1.08}, {"member": "Mn", "note": "In HSE06, r²SCAN, TASK and LAK it has a moment. In HSE06 and TASK a band edge isn't well defined. In r²SCAN and LAK other states lie between the host's edges, so the cell's own gap is narrower.", "r²SCAN": 0.89}, {"member": "Ga", "r²SCAN": 0.89}, {"member": "Ge", "note": "Another site or form lies close, and the other methods might prefer it. In HSE06, r²SCAN, TASK and LAK its effect on the Fermi level is uncertain.", "r²SCAN": 2.28}, {"member": "As", "note": "It lowers its site's symmetry to the point group m. Another site or form lies close, and the other methods might prefer it.", "r²SCAN": 2.63}, {"member": "Sr", "r²SCAN": 4.49}, {"member": "Y", "r²SCAN": 4.33}, {"member": "Zr", "r²SCAN": 4.86}, {"member": "Nb", "note": "It lowers its site's symmetry to the point group m. Another site or form lies close, and the other methods might prefer it. In HSE06, r²SCAN, TASK and LAK it has a moment. In r²SCAN its own states pin the Fermi level, so its carriers are a rough estimate, which is very sensitive to its bonds and the k-mesh. In r²SCAN and TASK it mixes so much with the band that its mass is rough.", "r²SCAN": 3.12}, {"member": "Mo", "note": "In HSE06, r²SCAN, TASK and LAK it has a moment. In TASK its own states pin the Fermi level, so its carriers are a rough estimate, which is very sensitive to its bonds and the k-mesh. In HSE06, r²SCAN, TASK and LAK its effect on the Fermi level is uncertain. In TASK it mixes so much with the band that its mass is rough.", "r²SCAN": 3.63}, {"member": "Cd", "r²SCAN": 2.48}, {"member": "In", "r²SCAN": 3.31}, {"member": "Sn", "note": "In HSE06, r²SCAN, TASK and LAK a band edge isn't well defined.", "r²SCAN": 3.74}, {"member": "Sb", "note": "Another site or form lies close, and the other methods might prefer it.", "r²SCAN": 4.21}, {"member": "La", "r²SCAN": 5.85}, {"member": "Ce", "note": "It lowers its site's symmetry to the point group m. Another site or form lies close, and the other methods might prefer it. In HSE06, r²SCAN, TASK and LAK it has a moment.", "r²SCAN": 5.54}, {"member": "Lu", "r²SCAN": 3.54}, {"member": "Hf", "r²SCAN": 4.6}, {"member": "Ta", "note": "In HSE06, r²SCAN, TASK and LAK its carriers are neither clearly free nor clearly bound. In HSE06, r²SCAN, TASK and LAK a band edge isn't well defined.", "r²SCAN": 5.34}, {"member": "Re", "note": "It lowers its site's symmetry to the point group 1. Another site or form lies close, and the other methods might prefer it. In HSE06, r²SCAN, TASK and LAK it has a moment. In HSE06, r²SCAN, TASK and LAK a band edge isn't well defined.", "r²SCAN": 1.92}, {"member": "Tl", "note": "In HSE06, TASK and LAK it has a moment. In HSE06, r²SCAN, TASK and LAK its carriers are neither clearly free nor clearly bound. In HSE06, r²SCAN, TASK and LAK a band edge isn't well defined.", "r²SCAN": 4.02}, {"member": "Pb", "note": "In HSE06, r²SCAN, TASK and LAK a band edge isn't well defined.", "r²SCAN": 4.37}, {"member": "Bi", "r²SCAN": 5.44}]}, {"quantity": "the scattering potential for electrons, in eV Å³", "methods_and_checks": ["Plane-wave PAW calculations in VASP 6.6.1 (our patched build) of ordered supercells with the undoped lattice, on r²SCAN's structures (with rVV10 in a layered host), with no spin–orbit coupling. Our own script unfolds their bands onto the host's. The array folds host states near the conduction edge onto each other, and the dopant's self-consistent potential mixes them. The scattering potential is the root-mean-square matrix element between those that first become nearly level, about 1.05 eV from the edge and 0.60 Å⁻¹ apart, times the cell's volume. Where a second band is nearly level at the same wavevector, the mean includes the element with it too, which may be zero by symmetry. In the Born approximation the rate of scattering between them goes as its square. It isn't a mobility, and says nothing of scattering between other states. It's left out where the dopant mixes them strongly with further levels. It hasn't been checked against measurements."], "members": [{"member": "Be", "HSE06": 41.0, "r²SCAN": 36.0, "TASK": 43.0, "LAK": 37.0}, {"member": "B", "HSE06": 59.0, "r²SCAN": 45.0, "TASK": 56.0, "LAK": 50.0}, {"member": "Mg", "HSE06": 23.0, "r²SCAN": 24.0, "LAK": 23.0}, {"member": "Al", "HSE06": 22.0, "r²SCAN": 13.0, "TASK": 12.0, "LAK": 15.0}, {"member": "Si", "HSE06": 52.0, "r²SCAN": 28.0, "TASK": 38.0, "LAK": 35.0}, {"member": "P", "note": "It lowers its site's symmetry to the point group m. Another site or form lies close, and the other methods might prefer it.", "HSE06": 160.0, "r²SCAN": 140.0, "TASK": 140.0, "LAK": 140.0}, {"member": "Ca", "HSE06": 46.0, "r²SCAN": 42.0, "TASK": 52.0, "LAK": 43.0}, {"member": "Sc", "HSE06": 18.0, "r²SCAN": 21.0, "TASK": 27.0, "LAK": 19.0}, {"member": "Ti", "note": "In TASK its own states pin the Fermi level, so its carriers are a rough estimate, which is very sensitive to its bonds and the k-mesh.", "HSE06": 9.0, "r²SCAN": 23.0, "TASK": 32.0, "LAK": 18.0}, {"member": "V", "note": "In HSE06, r²SCAN, TASK and LAK it has a moment.", "HSE06": 15.0, "r²SCAN": 24.0, "TASK": 30.0, "LAK": 20.0}, {"member": "Cr", "note": "It lowers its site's symmetry to the point group m. Another site or form lies close, and the other methods might prefer it. In HSE06, r²SCAN, TASK and LAK it has a moment. In HSE06, r²SCAN, TASK and LAK its own states pin the Fermi level, so its carriers are a rough estimate, which is very sensitive to its bonds and the k-mesh. In LAK it mixes so much with the band that its mass is rough.", "HSE06": 38.0, "LAK": 39.0}, {"member": "Mn", "note": "In HSE06, r²SCAN, TASK and LAK it has a moment. In HSE06 and TASK a band edge isn't well defined. In r²SCAN and LAK other states lie between the host's edges, so the cell's own gap is narrower.", "HSE06": 21.0, "r²SCAN": 24.0, "TASK": 30.0, "LAK": 23.0}, {"member": "Ga", "HSE06": 54.0, "r²SCAN": 40.0, "TASK": 50.0, "LAK": 44.0}, {"member": "Ge", "note": "Another site or form lies close, and the other methods might prefer it. In HSE06, r²SCAN, TASK and LAK its effect on the Fermi level is uncertain.", "HSE06": 150.0, "r²SCAN": 110.0, "TASK": 130.0, "LAK": 110.0}, {"member": "As", "note": "It lowers its site's symmetry to the point group m. Another site or form lies close, and the other methods might prefer it.", "HSE06": 150.0, "r²SCAN": 140.0, "TASK": 140.0, "LAK": 140.0}, {"member": "Sr", "HSE06": 59.0, "r²SCAN": 53.0, "TASK": 66.0, "LAK": 56.0}, {"member": "Y", "HSE06": 35.0, "r²SCAN": 29.0, "TASK": 38.0, "LAK": 30.0}, {"member": "Zr", "HSE06": 33.0, "r²SCAN": 19.0, "TASK": 29.0, "LAK": 20.0}, {"member": "Nb", "note": "It lowers its site's symmetry to the point group m. Another site or form lies close, and the other methods might prefer it. In HSE06, r²SCAN, TASK and LAK it has a moment. In r²SCAN its own states pin the Fermi level, so its carriers are a rough estimate, which is very sensitive to its bonds and the k-mesh. In r²SCAN and TASK it mixes so much with the band that its mass is rough.", "HSE06": 30.0, "r²SCAN": 16.0, "TASK": 35.0, "LAK": 23.0}, {"member": "Mo", "note": "In HSE06, r²SCAN, TASK and LAK it has a moment. In TASK its own states pin the Fermi level, so its carriers are a rough estimate, which is very sensitive to its bonds and the k-mesh. In HSE06, r²SCAN, TASK and LAK its effect on the Fermi level is uncertain. In TASK it mixes so much with the band that its mass is rough.", "HSE06": 9.0, "r²SCAN": 16.0, "TASK": 33.0, "LAK": 16.0}, {"member": "Cd", "HSE06": 47.0, "r²SCAN": 40.0, "TASK": 51.0, "LAK": 42.0}, {"member": "In", "HSE06": 130.0, "r²SCAN": 99.0, "TASK": 130.0, "LAK": 100.0}, {"member": "Sb", "note": "Another site or form lies close, and the other methods might prefer it.", "HSE06": 110.0, "r²SCAN": 110.0, "TASK": 100.0, "LAK": 110.0}, {"member": "La", "HSE06": 60.0, "r²SCAN": 46.0, "TASK": 57.0, "LAK": 49.0}, {"member": "Ce", "note": "It lowers its site's symmetry to the point group m. Another site or form lies close, and the other methods might prefer it. In HSE06, r²SCAN, TASK and LAK it has a moment.", "HSE06": 63.0}, {"member": "Lu", "HSE06": 28.0, "r²SCAN": 21.0, "TASK": 29.0, "LAK": 22.0}, {"member": "Hf", "HSE06": 40.0, "r²SCAN": 20.0, "TASK": 31.0, "LAK": 24.0}, {"member": "Bi", "HSE06": 170.0, "r²SCAN": 150.0, "TASK": 150.0, "LAK": 150.0}], "agreement": {"margin": 10.0, "all methods": {"on_each_member's_sign": {"agree": 25, "disagree": 0, "too_close_to_tell": 2}, "on_each_pair's_order": {"agree": 222, "disagree": 3, "too_close_to_tell": 126}}, "LAK against HSE06": {"on_each_member's_sign": {"agree": 25, "disagree": 0, "too_close_to_tell": 2}, "on_each_pair's_order": {"agree": 241, "disagree": 0, "too_close_to_tell": 110}, "mean_difference": -7.81, "mean_absolute_difference_as_percent_of_the_mean_size": 16.2, "mean_absolute_difference_in_changes_between_members_as_percent_of_their_mean_size": 23.1}, "r²SCAN against HSE06": {"on_each_member's_sign": {"agree": 24, "disagree": 0, "too_close_to_tell": 2}, "on_each_pair's_order": {"agree": 215, "disagree": 1, "too_close_to_tell": 109}, "mean_difference": -9.31, "mean_absolute_difference_as_percent_of_the_mean_size": 20.1, "mean_absolute_difference_in_changes_between_members_as_percent_of_their_mean_size": 26.2}, "TASK against HSE06": {"on_each_member's_sign": {"agree": 23, "disagree": 0, "too_close_to_tell": 2}, "on_each_pair's_order": {"agree": 202, "disagree": 2, "too_close_to_tell": 96}, "mean_difference": -0.76, "mean_absolute_difference_as_percent_of_the_mean_size": 15.2, "mean_absolute_difference_in_changes_between_members_as_percent_of_their_mean_size": 25.3}}}, {"quantity": "the Fermi level's depth into the conduction band, in eV", "methods_and_checks": ["Plane-wave PAW calculations in VASP 6.6.1 (our patched build) of ordered supercells with the undoped lattice, on r²SCAN's structures (with rVV10 in a layered host), with no spin–orbit coupling. Our own script unfolds their bands onto the host's. The rise of the absorption edge, or of the Fermi level over the valence edge, missed our check: for 10 donors in oxides and GaN, HSE06's was always above the measured one, by a median of 0.24 eV, or 82%, and the meta-GGAs' by 0.23 to 0.29 eV. It had the right order in 39 of the 41 pairs of one lab's samples that differ by over 0.05 eV. Between two shapes of cell, for 120 donors and acceptors in r²SCAN, the dopant's effect on the Fermi level differed by a median of 0.006 eV (2% of its depth), and for one in ten by over 0.04 eV (9%). Its effect on the mass differed by under 4% of the mass for nine in ten."], "members": [{"member": "B", "HSE06": 1.185, "r²SCAN": 1.193, "TASK": 1.12, "LAK": 1.158}, {"member": "Al", "HSE06": 1.2, "r²SCAN": 1.205, "TASK": 1.132, "LAK": 1.169}, {"member": "Si", "HSE06": 1.725, "r²SCAN": 1.66, "TASK": 1.61, "LAK": 1.624}, {"member": "P", "note": "It lowers its site's symmetry to the point group m. Another site or form lies close, and the other methods might prefer it.", "HSE06": 1.012, "r²SCAN": 0.95, "TASK": 0.96, "LAK": 0.953}, {"member": "Sc", "HSE06": 1.185, "r²SCAN": 1.186, "TASK": 1.116, "LAK": 1.152}, {"member": "Ti", "note": "In TASK its own states pin the Fermi level, so its carriers are a rough estimate, which is very sensitive to its bonds and the k-mesh.", "HSE06": 1.672, "r²SCAN": 1.607, "TASK": 1.482, "LAK": 1.571}, {"member": "V", "note": "In HSE06, r²SCAN, TASK and LAK it has a moment.", "HSE06": 1.174, "r²SCAN": 1.174, "TASK": 1.087, "LAK": 1.14}, {"member": "Cr", "note": "It lowers its site's symmetry to the point group m. Another site or form lies close, and the other methods might prefer it. In HSE06, r²SCAN, TASK and LAK it has a moment. In HSE06, r²SCAN, TASK and LAK its own states pin the Fermi level, so its carriers are a rough estimate, which is very sensitive to its bonds and the k-mesh. In LAK it mixes so much with the band that its mass is rough.", "HSE06": 0.777, "r²SCAN": 1.025, "TASK": 0.555, "LAK": 0.961}, {"member": "Ga", "HSE06": 1.209, "r²SCAN": 1.218, "TASK": 1.143, "LAK": 1.181}, {"member": "Ge", "note": "Another site or form lies close, and the other methods might prefer it. In HSE06, r²SCAN, TASK and LAK its effect on the Fermi level is uncertain.", "HSE06": 1.752, "r²SCAN": 1.674, "TASK": 1.624, "LAK": 1.641}, {"member": "As", "note": "It lowers its site's symmetry to the point group m. Another site or form lies close, and the other methods might prefer it.", "HSE06": 1.018, "r²SCAN": 0.978, "TASK": 0.97, "LAK": 0.963}, {"member": "Y", "HSE06": 1.192, "r²SCAN": 1.194, "TASK": 1.124, "LAK": 1.158}, {"member": "Zr", "HSE06": 1.702, "r²SCAN": 1.635, "TASK": 1.587, "LAK": 1.599}, {"member": "Nb", "note": "It lowers its site's symmetry to the point group m. Another site or form lies close, and the other methods might prefer it. In HSE06, r²SCAN, TASK and LAK it has a moment. In r²SCAN its own states pin the Fermi level, so its carriers are a rough estimate, which is very sensitive to its bonds and the k-mesh. In r²SCAN and TASK it mixes so much with the band that its mass is rough.", "HSE06": 1.186, "r²SCAN": 1.33, "TASK": 1.126}, {"member": "Mo", "note": "In HSE06, r²SCAN, TASK and LAK it has a moment. In TASK its own states pin the Fermi level, so its carriers are a rough estimate, which is very sensitive to its bonds and the k-mesh. In HSE06, r²SCAN, TASK and LAK its effect on the Fermi level is uncertain. In TASK it mixes so much with the band that its mass is rough.", "HSE06": 1.697, "r²SCAN": 1.627, "TASK": 1.45, "LAK": 1.589}, {"member": "In", "HSE06": 1.174, "r²SCAN": 1.191, "TASK": 1.104, "LAK": 1.152}, {"member": "Sb", "note": "Another site or form lies close, and the other methods might prefer it.", "HSE06": 0.844, "r²SCAN": 0.799, "TASK": 0.796, "LAK": 0.796}, {"member": "La", "HSE06": 1.181, "r²SCAN": 1.179, "TASK": 1.112, "LAK": 1.144}, {"member": "Ce", "note": "It lowers its site's symmetry to the point group m. Another site or form lies close, and the other methods might prefer it. In HSE06, r²SCAN, TASK and LAK it has a moment.", "HSE06": 1.148}, {"member": "Lu", "HSE06": 1.197, "r²SCAN": 1.2, "TASK": 1.129, "LAK": 1.165}, {"member": "Hf", "HSE06": 1.717, "r²SCAN": 1.65, "TASK": 1.602, "LAK": 1.616}, {"member": "Bi", "HSE06": 0.924, "r²SCAN": 0.907, "TASK": 0.889, "LAK": 0.894}], "agreement": {"margin": 0.03, "all methods": {"on_each_member's_sign": {"agree": 21, "disagree": 0}, "on_each_pair's_order": {"agree": 151, "disagree": 4, "too_close_to_tell": 55}}, "r²SCAN against HSE06": {"on_each_member's_sign": {"agree": 21, "disagree": 0}, "on_each_pair's_order": {"agree": 151, "disagree": 4, "too_close_to_tell": 55}, "mean_difference": -0.00671, "mean_absolute_difference_as_percent_of_the_mean_size": 3.8, "mean_absolute_difference_in_changes_between_members_as_percent_of_their_mean_size": 21.5}, "TASK against HSE06": {"on_each_member's_sign": {"agree": 21, "disagree": 0}, "on_each_pair's_order": {"agree": 156, "disagree": 0, "too_close_to_tell": 54}, "mean_difference": -0.0955, "mean_absolute_difference_as_percent_of_the_mean_size": 7.5, "mean_absolute_difference_in_changes_between_members_as_percent_of_their_mean_size": 17.4}, "LAK against HSE06": {"on_each_member's_sign": {"agree": 20, "disagree": 0}, "on_each_pair's_order": {"agree": 140, "disagree": 2, "too_close_to_tell": 48}, "mean_difference": -0.0456, "mean_absolute_difference_as_percent_of_the_mean_size": 5.0, "mean_absolute_difference_in_changes_between_members_as_percent_of_their_mean_size": 16.4}}}, {"quantity": "the electrons' optical mass, in free electron masses", "methods_and_checks": ["Plane-wave PAW calculations in VASP 6.6.1 (our patched build) of ordered supercells with the undoped lattice, on r²SCAN's structures (with rVV10 in a layered host), with no spin–orbit coupling. Our own script unfolds their bands onto the host's. The masses missed our check against measured plasma energies: for 10 pairs of host and dopant, HSE06's median error was 32%, and the meta-GGAs' 19 to 34%. In HSE06, Mo in In₂O₃ got no mass, and counts as a miss. P in Ge was within 1%, Sn in In₂O₃ about 10% too light, C in GaAs 45% too heavy, and Nb in SrTiO₃ 65% too light. Two labs' masses for Al in ZnO themselves differ by a factor of 1.8. Between two shapes of cell, for 120 donors and acceptors in r²SCAN, the dopant's effect on the Fermi level differed by a median of 0.006 eV (2% of its depth), and for one in ten by over 0.04 eV (9%). Its effect on the mass differed by under 4% of the mass for nine in ten."], "members": [{"member": "B", "HSE06": 0.447, "r²SCAN": 0.48, "TASK": 0.47, "LAK": 0.48}, {"member": "Al", "HSE06": 0.439, "r²SCAN": 0.471, "TASK": 0.462, "LAK": 0.471}, {"member": "Si", "HSE06": 0.52, "r²SCAN": 0.573, "TASK": 0.549, "LAK": 0.569}, {"member": "P", "note": "It lowers its site's symmetry to the point group m. Another site or form lies close, and the other methods might prefer it.", "HSE06": 0.474, "r²SCAN": 0.513, "TASK": 0.497, "LAK": 0.511}, {"member": "Sc", "HSE06": 0.441, "r²SCAN": 0.473, "TASK": 0.463, "LAK": 0.472}, {"member": "Ti", "note": "In TASK its own states pin the Fermi level, so its carriers are a rough estimate, which is very sensitive to its bonds and the k-mesh.", "HSE06": 0.534, "r²SCAN": 0.591, "LAK": 0.595}, {"member": "V", "note": "In HSE06, r²SCAN, TASK and LAK it has a moment.", "HSE06": 0.445, "r²SCAN": 0.479, "TASK": 0.495, "LAK": 0.48}, {"member": "Cr", "note": "It lowers its site's symmetry to the point group m. Another site or form lies close, and the other methods might prefer it. In HSE06, r²SCAN, TASK and LAK it has a moment. In HSE06, r²SCAN, TASK and LAK its own states pin the Fermi level, so its carriers are a rough estimate, which is very sensitive to its bonds and the k-mesh. In LAK it mixes so much with the band that its mass is rough.", "LAK": 0.516}, {"member": "Ga", "HSE06": 0.436, "r²SCAN": 0.469, "TASK": 0.459, "LAK": 0.469}, {"member": "Ge", "note": "Another site or form lies close, and the other methods might prefer it. In HSE06, r²SCAN, TASK and LAK its effect on the Fermi level is uncertain.", "HSE06": 0.515, "r²SCAN": 0.574, "TASK": 0.548, "LAK": 0.567}, {"member": "As", "note": "It lowers its site's symmetry to the point group m. Another site or form lies close, and the other methods might prefer it.", "HSE06": 0.476, "r²SCAN": 0.512, "TASK": 0.5, "LAK": 0.512}, {"member": "Y", "HSE06": 0.438, "r²SCAN": 0.47, "TASK": 0.46, "LAK": 0.47}, {"member": "Zr", "HSE06": 0.523, "r²SCAN": 0.575, "TASK": 0.551, "LAK": 0.572}, {"member": "Nb", "note": "It lowers its site's symmetry to the point group m. Another site or form lies close, and the other methods might prefer it. In HSE06, r²SCAN, TASK and LAK it has a moment. In r²SCAN its own states pin the Fermi level, so its carriers are a rough estimate, which is very sensitive to its bonds and the k-mesh. In r²SCAN and TASK it mixes so much with the band that its mass is rough.", "HSE06": 0.442, "r²SCAN": 0.587, "TASK": 0.491}, {"member": "Mo", "note": "In HSE06, r²SCAN, TASK and LAK it has a moment. In TASK its own states pin the Fermi level, so its carriers are a rough estimate, which is very sensitive to its bonds and the k-mesh. In HSE06, r²SCAN, TASK and LAK its effect on the Fermi level is uncertain. In TASK it mixes so much with the band that its mass is rough.", "HSE06": 0.543, "r²SCAN": 0.605, "TASK": 0.601, "LAK": 0.606}, {"member": "In", "HSE06": 0.443, "r²SCAN": 0.479, "TASK": 0.469, "LAK": 0.478}, {"member": "Sb", "note": "Another site or form lies close, and the other methods might prefer it.", "HSE06": 0.506, "r²SCAN": 0.537, "TASK": 0.55, "LAK": 0.539}, {"member": "La", "HSE06": 0.44, "r²SCAN": 0.473, "TASK": 0.462, "LAK": 0.473}, {"member": "Ce", "note": "It lowers its site's symmetry to the point group m. Another site or form lies close, and the other methods might prefer it. In HSE06, r²SCAN, TASK and LAK it has a moment.", "HSE06": 0.442}, {"member": "Lu", "HSE06": 0.438, "r²SCAN": 0.47, "TASK": 0.46, "LAK": 0.47}, {"member": "Hf", "HSE06": 0.52, "r²SCAN": 0.571, "TASK": 0.548, "LAK": 0.568}, {"member": "Bi", "HSE06": 0.486, "r²SCAN": 0.515, "TASK": 0.514, "LAK": 0.518}], "agreement": {"margin": 0.04, "all methods": {"on_each_member's_sign": {"agree": 20, "disagree": 0}, "on_each_pair's_order": {"agree": 82, "disagree": 2, "too_close_to_tell": 106}}, "r²SCAN against HSE06": {"on_each_member's_sign": {"agree": 20, "disagree": 0}, "on_each_pair's_order": {"agree": 82, "disagree": 2, "too_close_to_tell": 106}, "mean_difference": 0.0455, "mean_absolute_difference_as_percent_of_the_mean_size": 9.6, "mean_absolute_difference_in_changes_between_members_as_percent_of_their_mean_size": 48.5}, "LAK against HSE06": {"on_each_member's_sign": {"agree": 19, "disagree": 0}, "on_each_pair's_order": {"agree": 82, "disagree": 0, "too_close_to_tell": 89}, "mean_difference": 0.0398, "mean_absolute_difference_as_percent_of_the_mean_size": 8.3, "mean_absolute_difference_in_changes_between_members_as_percent_of_their_mean_size": 24.3}, "TASK against HSE06": {"on_each_member's_sign": {"agree": 19, "disagree": 0}, "on_each_pair's_order": {"agree": 77, "disagree": 0, "too_close_to_tell": 94}, "mean_difference": 0.0304, "mean_absolute_difference_as_percent_of_the_mean_size": 6.4, "mean_absolute_difference_in_changes_between_members_as_percent_of_their_mean_size": 27.3}}}, {"quantity": "the electrons' optical mass over that of the undoped host's rigid bands with as many, less one, in %", "methods_and_checks": ["Plane-wave PAW calculations in VASP 6.6.1 (our patched build) of ordered supercells with the undoped lattice, on r²SCAN's structures (with rVV10 in a layered host), with no spin–orbit coupling. Our own script unfolds their bands onto the host's. Between two shapes of cell, for 120 donors and acceptors in r²SCAN, the dopant's effect on the Fermi level differed by a median of 0.006 eV (2% of its depth), and for one in ten by over 0.04 eV (9%). Its effect on the mass differed by under 4% of the mass for nine in ten."], "members": [{"member": "B", "HSE06": 0.0, "r²SCAN": 2.0, "TASK": 2.0, "LAK": 2.0}, {"member": "Al", "HSE06": -2.0, "r²SCAN": 0.0, "TASK": 0.0, "LAK": 0.0}, {"member": "Si", "HSE06": -2.0, "r²SCAN": 1.0, "TASK": 1.0, "LAK": 1.0}, {"member": "P", "note": "It lowers its site's symmetry to the point group m. Another site or form lies close, and the other methods might prefer it.", "HSE06": 6.0, "r²SCAN": 9.0, "TASK": 8.0, "LAK": 9.0}, {"member": "Sc", "HSE06": -1.0, "r²SCAN": 1.0, "TASK": 1.0, "LAK": 1.0}, {"member": "Ti", "note": "In TASK its own states pin the Fermi level, so its carriers are a rough estimate, which is very sensitive to its bonds and the k-mesh.", "HSE06": 0.0, "r²SCAN": 5.0, "LAK": 6.0}, {"member": "V", "note": "In HSE06, r²SCAN, TASK and LAK it has a moment.", "HSE06": 0.0, "r²SCAN": 2.0, "TASK": 8.0, "LAK": 2.0}, {"member": "Cr", "note": "It lowers its site's symmetry to the point group m. Another site or form lies close, and the other methods might prefer it. In HSE06, r²SCAN, TASK and LAK it has a moment. In HSE06, r²SCAN, TASK and LAK its own states pin the Fermi level, so its carriers are a rough estimate, which is very sensitive to its bonds and the k-mesh. In LAK it mixes so much with the band that its mass is rough.", "LAK": 17.0}, {"member": "Ga", "HSE06": -2.0, "r²SCAN": 0.0, "TASK": 0.0, "LAK": 0.0}, {"member": "Ge", "note": "Another site or form lies close, and the other methods might prefer it. In HSE06, r²SCAN, TASK and LAK its effect on the Fermi level is uncertain.", "HSE06": -3.0, "r²SCAN": 1.0, "TASK": 1.0, "LAK": 1.0}, {"member": "As", "note": "It lowers its site's symmetry to the point group m. Another site or form lies close, and the other methods might prefer it.", "HSE06": 6.0, "r²SCAN": 9.0, "TASK": 9.0, "LAK": 9.0}, {"member": "Y", "HSE06": -2.0, "r²SCAN": 0.0, "TASK": 0.0, "LAK": 0.0}, {"member": "Zr", "HSE06": -2.0, "r²SCAN": 2.0, "TASK": 2.0, "LAK": 2.0}, {"member": "Nb", "note": "It lowers its site's symmetry to the point group m. Another site or form lies close, and the other methods might prefer it. In HSE06, r²SCAN, TASK and LAK it has a moment. In r²SCAN its own states pin the Fermi level, so its carriers are a rough estimate, which is very sensitive to its bonds and the k-mesh. In r²SCAN and TASK it mixes so much with the band that its mass is rough.", "HSE06": -1.0, "r²SCAN": 17.0, "TASK": 7.0}, {"member": "Mo", "note": "In HSE06, r²SCAN, TASK and LAK it has a moment. In TASK its own states pin the Fermi level, so its carriers are a rough estimate, which is very sensitive to its bonds and the k-mesh. In HSE06, r²SCAN, TASK and LAK its effect on the Fermi level is uncertain. In TASK it mixes so much with the band that its mass is rough.", "HSE06": 2.0, "r²SCAN": 7.0, "TASK": 15.0, "LAK": 8.0}, {"member": "In", "HSE06": -1.0, "r²SCAN": 2.0, "TASK": 2.0, "LAK": 2.0}, {"member": "Sb", "note": "Another site or form lies close, and the other methods might prefer it.", "HSE06": 13.0, "r²SCAN": 14.0, "TASK": 20.0, "LAK": 15.0}, {"member": "La", "HSE06": -2.0, "r²SCAN": 1.0, "TASK": 1.0, "LAK": 1.0}, {"member": "Ce", "note": "It lowers its site's symmetry to the point group m. Another site or form lies close, and the other methods might prefer it. In HSE06, r²SCAN, TASK and LAK it has a moment.", "HSE06": -1.0}, {"member": "Lu", "HSE06": -2.0, "r²SCAN": 0.0, "TASK": 0.0, "LAK": 0.0}, {"member": "Hf", "HSE06": -2.0, "r²SCAN": 1.0, "TASK": 1.0, "LAK": 1.0}, {"member": "Bi", "HSE06": 9.0, "r²SCAN": 10.0, "TASK": 12.0, "LAK": 10.0}], "agreement": {"margin": 8.0, "all methods": {"on_each_member's_sign": {"agree": 2, "disagree": 0, "too_close_to_tell": 18}, "on_each_pair's_order": {"agree": 23, "disagree": 0, "too_close_to_tell": 167}}, "r²SCAN against HSE06": {"on_each_member's_sign": {"agree": 2, "disagree": 0, "too_close_to_tell": 18}, "on_each_pair's_order": {"agree": 23, "disagree": 0, "too_close_to_tell": 167}, "mean_difference": 3.5, "mean_absolute_difference_as_percent_of_the_mean_size": null, "mean_absolute_difference_in_changes_between_members_as_percent_of_their_mean_size": null}, "LAK against HSE06": {"on_each_member's_sign": {"agree": 2, "disagree": 0, "too_close_to_tell": 17}, "on_each_pair's_order": {"agree": 23, "disagree": 0, "too_close_to_tell": 148}, "mean_difference": 2.89, "mean_absolute_difference_as_percent_of_the_mean_size": null, "mean_absolute_difference_in_changes_between_members_as_percent_of_their_mean_size": null}, "TASK against HSE06": {"on_each_member's_sign": {"agree": 2, "disagree": 0, "too_close_to_tell": 17}, "on_each_pair's_order": {"agree": 26, "disagree": 0, "too_close_to_tell": 145}, "mean_difference": 4.0, "mean_absolute_difference_as_percent_of_the_mean_size": null, "mean_absolute_difference_in_changes_between_members_as_percent_of_their_mean_size": null}}}, {"quantity": "the rise of the vertical absorption edge with electrons, at the undoped lattice, in eV", "methods_and_checks": ["Plane-wave PAW calculations in VASP 6.6.1 (our patched build) of ordered supercells with the undoped lattice, on r²SCAN's structures (with rVV10 in a layered host), with no spin–orbit coupling. Our own script unfolds their bands onto the host's. None of these functionals has the carriers' dynamical screening, which narrows a real doped crystal's gap, and only the hybrid has part of their exchange. The rise of the absorption edge, or of the Fermi level over the valence edge, missed our check: for 10 donors in oxides and GaN, HSE06's was always above the measured one, by a median of 0.24 eV, or 82%, and the meta-GGAs' by 0.23 to 0.29 eV. It had the right order in 39 of the 41 pairs of one lab's samples that differ by over 0.05 eV."], "members": [{"member": "B", "HSE06": 1.158, "r²SCAN": 1.279, "TASK": 1.164, "LAK": 1.242}, {"member": "Al", "HSE06": 1.213, "r²SCAN": 1.326, "TASK": 1.224, "LAK": 1.297}, {"member": "Si", "HSE06": 1.648, "r²SCAN": 1.763, "TASK": 1.642, "LAK": 1.737}, {"member": "P", "note": "It lowers its site's symmetry to the point group m. Another site or form lies close, and the other methods might prefer it.", "HSE06": 1.25, "r²SCAN": 1.374, "TASK": 1.251, "LAK": 1.334}, {"member": "Sc", "HSE06": 1.255, "r²SCAN": 1.364, "TASK": 1.262, "LAK": 1.337}, {"member": "Ti", "note": "In TASK its own states pin the Fermi level, so its carriers are a rough estimate, which is very sensitive to its bonds and the k-mesh.", "HSE06": 1.672, "r²SCAN": 1.796, "TASK": 1.614, "LAK": 1.772}, {"member": "V", "note": "In HSE06, r²SCAN, TASK and LAK it has a moment.", "HSE06": 1.226, "r²SCAN": 1.342, "TASK": 1.222, "LAK": 1.314}, {"member": "Cr", "note": "It lowers its site's symmetry to the point group m. Another site or form lies close, and the other methods might prefer it. In HSE06, r²SCAN, TASK and LAK it has a moment. In HSE06, r²SCAN, TASK and LAK its own states pin the Fermi level, so its carriers are a rough estimate, which is very sensitive to its bonds and the k-mesh. In LAK it mixes so much with the band that its mass is rough.", "HSE06": 0.853, "r²SCAN": 1.175, "TASK": 0.676, "LAK": 1.133}, {"member": "Ga", "HSE06": 1.176, "r²SCAN": 1.287, "TASK": 1.173, "LAK": 1.257}, {"member": "Ge", "note": "Another site or form lies close, and the other methods might prefer it. In HSE06, r²SCAN, TASK and LAK its effect on the Fermi level is uncertain.", "HSE06": 1.608, "r²SCAN": 1.694, "TASK": 1.573, "LAK": 1.672}, {"member": "As", "note": "It lowers its site's symmetry to the point group m. Another site or form lies close, and the other methods might prefer it.", "HSE06": 1.276, "r²SCAN": 1.389, "TASK": 1.268, "LAK": 1.358}, {"member": "Y", "HSE06": 1.253, "r²SCAN": 1.363, "TASK": 1.258, "LAK": 1.339}, {"member": "Zr", "HSE06": 1.69, "r²SCAN": 1.805, "TASK": 1.683, "LAK": 1.785}, {"member": "Nb", "note": "It lowers its site's symmetry to the point group m. Another site or form lies close, and the other methods might prefer it. In HSE06, r²SCAN, TASK and LAK it has a moment. In r²SCAN its own states pin the Fermi level, so its carriers are a rough estimate, which is very sensitive to its bonds and the k-mesh. In r²SCAN and TASK it mixes so much with the band that its mass is rough.", "HSE06": 1.236, "r²SCAN": 1.487, "TASK": 1.246}, {"member": "Mo", "note": "In HSE06, r²SCAN, TASK and LAK it has a moment. In TASK its own states pin the Fermi level, so its carriers are a rough estimate, which is very sensitive to its bonds and the k-mesh. In HSE06, r²SCAN, TASK and LAK its effect on the Fermi level is uncertain. In TASK it mixes so much with the band that its mass is rough.", "HSE06": 1.649, "r²SCAN": 1.783, "TASK": 1.544, "LAK": 1.766}, {"member": "In", "HSE06": 1.072, "r²SCAN": 1.194, "TASK": 1.052, "LAK": 1.162}, {"member": "Sb", "note": "Another site or form lies close, and the other methods might prefer it.", "HSE06": 1.243, "r²SCAN": 1.352, "TASK": 1.2, "LAK": 1.32}, {"member": "La", "HSE06": 1.261, "r²SCAN": 1.37, "TASK": 1.26, "LAK": 1.348}, {"member": "Ce", "note": "It lowers its site's symmetry to the point group m. Another site or form lies close, and the other methods might prefer it. In HSE06, r²SCAN, TASK and LAK it has a moment.", "HSE06": 1.267}, {"member": "Lu", "HSE06": 1.245, "r²SCAN": 1.355, "TASK": 1.251, "LAK": 1.329}, {"member": "Hf", "HSE06": 1.686, "r²SCAN": 1.798, "TASK": 1.676, "LAK": 1.778}, {"member": "Bi", "HSE06": 1.3, "r²SCAN": 1.401, "TASK": 1.265, "LAK": 1.373}], "agreement": {"margin": 0.03, "all methods": {"on_each_member's_sign": {"agree": 21, "disagree": 0}, "on_each_pair's_order": {"agree": 152, "disagree": 2, "too_close_to_tell": 56}}, "r²SCAN against HSE06": {"on_each_member's_sign": {"agree": 21, "disagree": 0}, "on_each_pair's_order": {"agree": 160, "disagree": 2, "too_close_to_tell": 48}, "mean_difference": 0.13, "mean_absolute_difference_as_percent_of_the_mean_size": 9.7, "mean_absolute_difference_in_changes_between_members_as_percent_of_their_mean_size": 16.1}, "TASK against HSE06": {"on_each_member's_sign": {"agree": 21, "disagree": 0}, "on_each_pair's_order": {"agree": 156, "disagree": 0, "too_close_to_tell": 54}, "mean_difference": -0.0222, "mean_absolute_difference_as_percent_of_the_mean_size": 2.0, "mean_absolute_difference_in_changes_between_members_as_percent_of_their_mean_size": 16.6}, "LAK against HSE06": {"on_each_member's_sign": {"agree": 20, "disagree": 0}, "on_each_pair's_order": {"agree": 151, "disagree": 0, "too_close_to_tell": 39}, "mean_difference": 0.096, "mean_absolute_difference_as_percent_of_the_mean_size": 7.2, "mean_absolute_difference_in_changes_between_members_as_percent_of_their_mean_size": 11.5}}}]}